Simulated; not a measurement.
{"material": "amorphous Hf₅₆Zr₃₀La₉Si₅ oxide", "family": "amorphous high-κ oxides", "design": {"base": "Hf", "second": "La", "second_percent": 9, "third": "Zr", "third_percent": 30, "fourth": "Si", "fourth_percent": 5, "nitrogen": 0}, "nominal_atomic_percent": {"Hf": 18.95, "La": 3.05, "O": 66.16, "Si": 1.69, "Zr": 10.15}, "method": "One cell of this glass, which learned potentials quenched from the melt and DFT then relaxed. One cell's values scatter about the glass's. Springs kept the hot anions from pairing. So fast a quench leaves more disorder than a real glass has, and the composition may really crystallise or unmix. VASP then calculated the cells in r²SCAN+rVV10 at one k-point, without spin. A cell counts as relaxed if no force is over 0.15 eV/Å. A learned potential proposes how the ions follow a strain or a field, and directions in which it slides are pinned. That can leave one cell's modulus a fifth too high. The moduli are Voigt's averages, an upper bound. Neighbours are counted within 1.32 times the cation's usual distance to its three nearest anions, and their means are over the cations. The mean bond length averages each kind of bond's median. The formation energy is from the elements' crystals and molecules, whose runs had their own cutoff and k-meshes, with no correction. The electrons' responses are plain r²SCAN's. The spectrum is of independent electrons on a finer mesh, with the empty bands raised by HSE06's shift. Tauc's line is fitted where α is 30,000 to 200,000 per cm, and no gap is given where it ends well below the cells' lowest transitions. The index is at 633 nm, from ε∞ in a finite field, with that spectrum's dispersion.", "check_against_measurements": {"summary": "Against measurements on dense films and bulk glasses of oxides and oxynitrides, this method's mean error, and its root-mean-square error in a change, were: density 1% low and 5% (45 cases); Young's modulus 18% low and 21% (29 cases); index 1% high and 3% (34 cases); dielectric constant κ 3% low and 37% (76 cases); Tauc gap 13% low and 23% (31 cases, and 1 with no value). Over amorphous materials of all sorts, they were 1% high and 2% for 50 bond lengths, and 1% high and 13% for 53 coordination numbers. No formation energy or thermal conductivity was compared.", "properties": {"density": {"bar": "met", "least_change_taken_as_resolved": "12%"}, "Young's modulus": {"bar": "missed, with an error in a change of 21% (23% among films), against a bar of 11% and 64% for predicting no change", "least_change_taken_as_resolved": "26%"}, "refractive index": {"bar": "missed, with an error in a change of 4.1% among films, against a bar of 3.5% and 19% for predicting no change", "least_change_taken_as_resolved": "7%"}, "dielectric constant κ": {"bar": "missed, with an error in a change of 37% (45% among films), against a bar of 15% and 90% for predicting no change", "least_change_taken_as_resolved": "57%"}, "Tauc gap": {"bar": "missed, with an error in a change of 23%, against a bar of 9% and 39% for predicting no change", "least_change_taken_as_resolved": "26%"}, "mean bond length": {"bar": "missed, with an error in a change of 2.7% among films, against a bar of 2% and 22% for predicting no change", "least_change_taken_as_resolved": "4%"}, "mean coordination number": {"bar": "missed, with an error in a change of 13% (15% among films), against a bar of 10% and 69% for predicting no change", "least_change_taken_as_resolved": "17%"}}}, "known_limit": "In the comparison with measurements, five of nine films with much La or Zr had a calculated κ of 1.6 to 1.8 times the measured one, though two of LaLuO₃ had a third too little. So a rise in κ that comes from adding either may not be real.", "atoms_in_the_cell": {"Hf": 19, "La": 2, "O": 65, "Si": 2, "Zr": 10}, "density_g_per_cm3": 7.3, "youngs_modulus_gpa": 105.913, "mean_coordination": 6.212, "mean_bond_length_angstrom": 2.114, "formation_energy_ev_per_atom": -3.635, "bulk_modulus_gpa": 96.583, "shear_modulus_gpa": 40.203, "failures": [], "structure_from_the_learned_potential": {"cubic_cell_side_angstrom": 10.906, "positions_angstrom": {"Hf": [[8.433, 9.298, 8.779], [1.549, 7.279, 4.346], [2.681, 9.211, 2.108], [9.581, 5.406, 4.514], [6.656, 3.786, 9.277], [0.966, 0.615, 9.738], [4.693, 5.523, 3.456], [4.078, 1.534, 9.241], [6.896, 8.563, 2.38], [6.739, 3.492, 5.843], [9.876, 9.091, 3.771], [0.252, 3.756, 10.368], [0.39, 8.43, 10.333], [5.909, 6.962, 9.876], [4.167, 0.951, 4.231], [2.437, 6.082, 0.881], [1.075, 0.719, 4.031], [3.339, 4.494, 9.166], [4.471, 6.224, 6.804]], "La": [[1.351, 2.716, 6.79], [9.184, 0.201, 0.898]], "O": [[2.73, 9.023, 4.362], [1.7, 9.104, 8.771], [4.409, 10.738, 8.048], [7.237, 7.669, 8.437], [8.675, 5.886, 2.537], [5.258, 0.963, 0.011], [2.609, 0.208, 2.776], [10.462, 1.856, 10.576], [8.945, 8.673, 2.048], [6.224, 4.395, 2.533], [7.231, 9.973, 7.212], [8.301, 1.929, 2.361], [5.352, 9.177, 10.441], [1.997, 2.595, 9.847], [3.487, 2.91, 7.855], [10.722, 1.906, 5.213], [4.755, 9.303, 2.607], [1.148, 5.365, 3.622], [10.333, 7.286, 4.47], [5.275, 5.142, 8.396], [9.451, 4.553, 0.355], [1.28, 7.625, 6.367], [1.2, 4.328, 1.262], [6.885, 10.357, 1.457], [7.306, 5.536, 10.123], [5.318, 4.885, 5.372], [0.269, 10.039, 5.218], [8.129, 3.77, 4.412], [7.047, 3.118, 0.336], [10.15, 3.73, 3.092], [7.665, 1.516, 5.701], [5.604, 7.77, 6.138], [5.812, 7.124, 3.43], [1.569, 2.618, 3.287], [7.487, 10.679, 9.949], [0.173, 6.856, 0.673], [1.68, 5.403, 9.887], [2.516, 1.15, 5.339], [4.345, 7.568, 8.43], [10.042, 0.228, 3.202], [0.519, 10.221, 0.421], [4.67, 3.338, 10.205], [5.009, 1.805, 2.714], [2.686, 5.398, 7.398], [2.477, 8.229, 0.246], [0.031, 4.095, 8.427], [7.813, 8.906, 4.349], [2.898, 0.122, 10.173], [6.884, 7.406, 0.784], [10.27, 10.165, 9.0], [5.152, 10.4, 5.188], [6.006, 1.914, 8.37], [0.841, 8.669, 2.857], [3.051, 7.08, 2.577], [4.129, 5.986, 10.639], [7.583, 3.865, 7.544], [1.056, 0.612, 7.724], [5.204, 2.107, 5.556], [10.85, 4.999, 6.001], [10.739, 7.367, 8.649], [3.528, 6.604, 4.986], [9.383, 8.765, 6.908], [9.175, 8.366, 10.469], [3.728, 4.563, 1.947], [8.114, 6.115, 5.669]], "Si": [[0.867, 3.965, 2.824], [6.164, 10.547, 0.01]], "Zr": [[9.006, 1.856, 4.269], [6.044, 0.534, 6.843], [0.387, 9.412, 7.15], [4.599, 8.536, 4.512], [8.202, 3.89, 1.921], [5.179, 3.089, 1.317], [8.985, 6.62, 0.656], [3.614, 9.265, 9.24], [0.67, 5.942, 7.641], [7.637, 7.927, 6.206]]}}, "structure_relaxed_by_dft": {"cubic_cell_side_angstrom": 10.89, "positions_angstrom": {"Hf": [[8.448, 9.288, 8.777], [1.547, 7.279, 4.328], [2.669, 9.205, 2.078], [9.491, 5.411, 4.509], [6.654, 3.783, 9.245], [0.977, 0.634, 9.723], [4.695, 5.488, 3.457], [4.056, 1.54, 9.212], [6.882, 8.558, 2.394], [6.707, 3.438, 5.866], [9.841, 9.073, 3.789], [0.253, 3.751, 10.355], [0.418, 8.411, 10.32], [5.9, 6.948, 9.884], [4.168, 0.868, 4.181], [2.428, 6.053, 0.918], [1.075, 0.671, 4.009], [3.316, 4.503, 9.161], [4.456, 6.191, 6.788]], "La": [[1.364, 2.732, 6.7], [9.193, 0.173, 0.894]], "O": [[2.72, 9.044, 4.371], [1.702, 9.072, 8.741], [4.402, 10.719, 8.041], [7.242, 7.66, 8.452], [8.624, 5.89, 2.546], [5.251, 0.985, 10.89], [2.599, 0.217, 2.733], [10.439, 1.858, 10.551], [8.926, 8.634, 2.058], [6.206, 4.38, 2.514], [7.218, 9.943, 7.229], [8.332, 1.948, 2.334], [5.332, 9.183, 10.449], [2.019, 2.587, 9.87], [3.449, 2.917, 7.84], [10.698, 1.852, 5.203], [4.75, 9.352, 2.628], [1.272, 5.362, 3.578], [10.328, 7.248, 4.418], [5.267, 5.119, 8.363], [9.459, 4.575, 0.348], [1.256, 7.617, 6.351], [1.187, 4.287, 1.264], [6.881, 10.354, 1.468], [7.279, 5.524, 10.136], [5.295, 4.845, 5.362], [0.259, 10.006, 5.208], [8.074, 3.751, 4.42], [7.038, 3.108, 0.318], [10.135, 3.779, 3.124], [7.652, 1.506, 5.72], [5.582, 7.734, 6.131], [5.786, 7.108, 3.399], [1.543, 2.6, 3.319], [7.482, 10.672, 9.938], [0.189, 6.865, 0.722], [1.672, 5.406, 9.919], [2.526, 1.097, 5.303], [4.346, 7.545, 8.417], [10.008, 0.205, 3.195], [0.551, 10.21, 0.418], [4.669, 3.344, 10.162], [4.989, 1.807, 2.699], [2.662, 5.41, 7.4], [2.485, 8.213, 0.221], [0.106, 4.072, 8.394], [7.796, 8.888, 4.357], [2.902, 0.116, 10.153], [6.882, 7.439, 0.77], [10.28, 10.162, 8.988], [5.164, 10.339, 5.195], [5.976, 1.949, 8.306], [0.841, 8.704, 2.862], [3.05, 7.131, 2.568], [4.126, 5.978, 10.633], [7.615, 3.873, 7.535], [1.084, 0.629, 7.712], [5.179, 2.055, 5.515], [10.834, 5.001, 5.942], [10.691, 7.341, 8.66], [3.517, 6.595, 4.973], [9.373, 8.761, 6.898], [9.196, 8.401, 10.484], [3.711, 4.562, 1.947], [8.066, 6.116, 5.689]], "Si": [[0.873, 3.963, 2.84], [6.157, 10.548, 0.019]], "Zr": [[8.985, 1.852, 4.267], [6.017, 0.51, 6.821], [0.393, 9.424, 7.141], [4.578, 8.498, 4.501], [8.18, 3.891, 1.888], [5.161, 3.075, 1.289], [8.983, 6.648, 0.678], [3.611, 9.234, 9.235], [0.64, 5.942, 7.599], [7.602, 7.935, 6.238]]}}, "run_times": ["melt and quench on the learned potential PET-MAD-S 1.6 (with VASP's single points, to correct its pressure), 6 runs (98 to 103 atoms): 4,898 to 7,955 s each on 4 vCPUs (Intel Xeon).", "r²SCAN+rVV10 relaxation in VASP, 6 runs (98 to 103 atoms): 522 to 1,287 s each on 16 vCPUs (AMD EPYC, Intel Xeon).", "r²SCAN response to a field in VASP, 4 runs (98 to 103 atoms): 1,494 to 4,942 s each on 16 vCPUs (AMD EPYC, Intel Xeon).", "r²SCAN+rVV10 force constants in VASP, 4 runs (98 to 103 atoms): 686 to 1,249 s each on 16 vCPUs (AMD EPYC, Intel Xeon).", "r²SCAN+rVV10 elastic constants in VASP, 6 runs (98 to 103 atoms): 1,291 to 2,009 s each on 16 vCPUs (AMD EPYC, Intel Xeon).", "HSE06 levels in VASP, 4 runs (98 to 103 atoms): 206 to 618 s each on 16 vCPUs (AMD EPYC, Intel Xeon).", "r²SCAN optical spectrum in VASP, 4 runs (98 to 103 atoms): 649 to 1,143 s each on 16 vCPUs (AMD EPYC, Intel Xeon)."]}